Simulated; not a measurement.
{"formula": "Sr3Zn2", "space_group": "P4/mbm", "property": "electric field gradients and quadrupole couplings", "method": {"name": "r²SCAN", "program": "dft", "known_error": "In our tests on 74 crystals, 83 quadrupole couplings of various elements lay typically 10% from the measured ones, and within 25% four times in five, though small ones can be far off."}, "notes": ["The gradients are for atoms at rest. Vzz is the tensor's principal value of largest size. A coupling is the size of eQVzz/h, for the isotope's tabulated quadrupole moment Q (Stone, IAEA, INDC(NDS)-0833, 2021). A site's number counts its element's sites in the structure's order."], "caution": "Some of these results are doubtful; see the notes after them.", "values": {"sites": {"Sr1": {"Vzz_1e21_V_per_m2": 1.79, "asymmetry": 0.0, "isotope": "87Sr", "quadrupole_coupling_size_MHz": 13.2, "highest_NQR_line_MHz": 2.2}, "Sr2": {"Vzz_1e21_V_per_m2": 2.9, "asymmetry": 0.16, "isotope": "87Sr", "quadrupole_coupling_size_MHz": 21.4, "highest_NQR_line_MHz": 3.56}, "Zn": {"Vzz_1e21_V_per_m2": 1.59, "asymmetry": 0.23, "Vzz_axis": "at right angles to c", "isotope": "67Zn", "quadrupole_coupling_size_MHz": 4.7, "highest_NQR_line_MHz": 1.4}}}, "structure": {"cell": {"a": 8.336, "c": 5.05}, "sites": [["Sr", "2a", 0, 0, 0], ["Sr", "4h", 0.1699, 0.6699, 0.5], ["Zn", "4g", 0.3914, 0.8914, 0]], "relaxed_in": "r²SCAN", "starting_structure": "a calculated one from the Alexandria database"}, "ground_state": {"method": "r²SCAN", "program": "dft", "energy_above_hull_meV_per_atom": 25, "magnetic_order": "none"}, "notes_on_the_results": {"notes": ["At Sr1 and Sr2, a coarser mesh of k-points may change the gradient by up to a quarter, or by 0.04 × 10²¹ V/m² where it is small."]}, "run_times": {"this_property": ["r²SCAN single point with electric field gradients, 2 runs (10 atoms): 9 s (512 k-points) and 14 s (1,078 k-points) on 16 vCPUs (AMD EPYC)."]}}